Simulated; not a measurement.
{"formula": "Rh2PdInB", "space_group": "P4/mmm", "property": "optical response and colour of a metal", "method": {"name": "r²SCAN", "program": "dft", "known_error": "In our tests on 21 metals, its reflectance near 633 nm missed the measured one by 4 percentage points in the median, but by 19 to 28 in copper, TiN and AuAl₂, and in an earlier test by 38 in VN."}, "notes": ["The spectrum is that of independent particles, without local fields or spin–orbit coupling. The free electrons' damping isn't calculated, but taken as 0.1 eV. The transitions between bands are smeared by 0.1 eV, and their lifetimes, which would smooth peaks and dips, are left out.", "A reflectance is a flat surface's at normal incidence, and the colour is that of its mirror reflection in daylight. They and ε are means over polarisations. The film is free-standing and has that mean ε, and the sunlight is AM1.5G. The sphere is far smaller than the wavelength, and a value for a range is a mean over photon energy. The dip is the lowest clear local minimum from 390 to 750 nm, and its place is only rough.", "The lowest plasmon is taken as the first energy at which ε₁ rises through zero with an ε₂ under 2, or under 5 if that zero is sharp. The strongest peak of energy loss can lie far higher. Over 8 eV ε₁ often grazes zero, so the plasmon can be many eV wide, and another zero could have counted. Its energy hasn't been tested against measurement."], "structure": {"cell": {"a": 4.12, "c": 4.157}, "sites": [["Rh", "2e", 0, 0.5, 0.5], ["Pd", "1a", 0, 0, 0], ["In", "1c", 0.5, 0.5, 0], ["B", "1b", 0, 0, 0.5]], "relaxed_in": "r²SCAN", "starting_structure": "a calculated one from the Alexandria database"}, "values": {"unscreened_plasma_energy_of_free_electrons_eV": 2.03, "polarisation_of_plasmon_and_onset": "none, as they are those of the mean ε", "lowest_plasmon_eV": 14.09, "interband_onset_eV": null, "reflectance_percent": {"450 nm": 58, "550 nm": 53, "633 nm": 56, "650 nm": 57}, "permittivity_at_633_nm": {"ε1": -0.97, "ε2": 21}, "dip_in_reflectance": {"wavelength_nm": 560, "reflectance_percent": 53}, "interband_ε2": {"0.5 eV": 28, "0.75 eV": 33, "1 eV": 48, "1.25 eV": 39, "1.5 eV": 33, "2 eV": 20, "3 eV": 10, "5 eV": 9.2}, "plasmonic_quality_−ε1/ε2_at_633_nm": 0.05, "colour_CIELAB": {"L*": 79, "a*": 0, "b*": -3, "C*": 3}, "sunlight_absorbed_by_an_opaque_piece_percent": 43, "daylight_through_a_10_nm_film_percent": 22, "width_of_hyperbolic_range_eV": 0.0, "absorption_of_a_small_sphere_in_water_um2_per_um3": {"400 to 700 nm": 17, "700 to 1350 nm": 3.7}, "mean_interband_ε2_from_800_to_2500_nm": 37}, "ground_state": {"method": "r²SCAN", "program": "dft", "energy_above_hull_meV_per_atom": 29, "magnetic_order": "none"}, "notes_on_the_results": {"notes": ["The mean ε₁ first rises through zero at 0.26 eV, but with an ε₂ of 29 that is too damped to count as a plasmon. The lowest zero that is sharp, or has little loss, is the plasmon at 14.09 eV.", "Up to 8 eV, the mean ε₂ of the transitions between bands has local peaks of 49 at 1.0 eV, 10 at 4.8 eV and 8.9 at 6.2 eV. It is already over 1 at 0.3 eV, the lowest energy that is looked at, so no onset is given. A clear window, in which it stays under 1 just above the plasmon, is looked for only where the plasmon lies under 5 eV.", "At 633 nm, by axis, ε is 3.1 + 20i across c and −9.2 + 23i along c. Depending on the polarisation, it reflects 52% across c and 64% along c, a contrast of 13 points by the unrounded values.", "Between 0.5 and 5 eV, a small sphere of it in water absorbs with its most prominent peak at 3.44 eV, where its cross-section for each volume is 43 μm² per μm³ and ε is −1.2 + 8.0i for the polarisation that absorbs most. The sphere's plasmon needs ε₁ near −3.5 and a small ε₂.", "From 1.44 eV to 2.50 eV, ε₁ is negative for one polarisation and positive for another, and that is the widest of several such stretches. But to count as hyperbolic it has to be larger in size than ε₂ in both, and no such range is 0.05 eV wide. Within that stretch it comes nearest at 2.28 eV, where ε is 7.4 + 20i across c and −7.6 + 16i along c."]}, "run_times": {"this_property": ["r²SCAN single point with independent-particle optics (5 atoms, 864 k-points, 74 bands, k·p interpolation between the k-points): 42 s on 4 vCPUs (AMD EPYC)."]}}